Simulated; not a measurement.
{"formula": "Ag2CdGeTe2Se2", "space_group": "C2", "property": "electronic permittivity and Born charges", "method": {"name": "HSE06 perturbation theory, with the ions held, on the structure from r²SCAN+rVV10", "program": "dft", "known_error": "In our tests of HSE06 on 19 crystals without moments, the electronic permittivity was typically 2% from the measured one, and at worst 35% too low."}, "notes": ["The structure's stability wasn't tested in HSE06.", "The remaining notes are on the crystal's structure and ground state.", "The ground state's two gaps alone don't show whether spin–orbit coupling has inverted the bands.", "r²SCAN+rVV10 puts Cu's and Ag's filled d levels too high, so such a compound's gap is typically 0.6 to 1.1 eV too narrow, and can close.", "With spin–orbit coupling a gap in r²SCAN+rVV10 is usually too narrow, unless the bands are inverted, so it needn't be nearer the real one than the gap without."], "caution": "Some of these results are doubtful; see the notes after them.", "structure": {"cell": {"a": 13.625, "b": 6.096, "c": 6.067, "beta": 115.02}, "sites": [["Ag", "4c", 0.2481, 0, 0.2837], ["Cd", "2a", 0, 0.5347, 0], ["Ge", "2b", 0, 0.0522, 0.5], ["Te", "4c", 0.1307, 0.7986, 0.8459], ["Se", "4c", 0.114, 0.2608, 0.3693]], "relaxed_in": "r²SCAN+rVV10", "starting_structure": "a calculated one from the Open Quantum Materials Database"}, "values": {"electronic_permittivity": null, "refractive_index": null, "principal_refractive_indices": null, "birefringence": null, "reflectance_below_the_gap": null, "electronic_polarisability_Å3_per_formula_unit": null, "electronic_permittivity_tensor": null, "born_charges_e": null}, "ground_state": {"method": "r²SCAN+rVV10", "program": "dft", "energy_above_hull_meV_per_atom": 34, "magnetic_order": "none"}, "notes_on_the_results": {"notes": ["The numbers that follow are only as calculated, and are too unsure to count as results. The response to a field didn't converge with the k-points of our usual mesh, and no finer one was run.", "Electronic permittivity ε∞, with the ions held: 7.65 along b, and from 7.42 to 8.15 in the plane of a and c, with a mean of 7.74. Well below the gap and above the vibrations, the mean gives a refractive index of 2.782, and the birefringence is 0.132.", "Born charges in e, as means over directions: Ag +1.17, Cd +2.42 (principal values +1.72, +2.73 and +2.81), Ge +2.55, Te −1.53 (principal values −2.17, −1.49 and −0.93), Se −2.12 (principal values −3.04, −1.91 and −1.42).", "Where the gap without exact exchange is narrow or closed, as it is here, HSE06's electronic permittivity can be far off.", "Spin–orbit coupling may invert the bands, and these values, which leave it out, could then be far off."]}, "run_times": {"this_property": ["HSE06 single point (8 atoms, 32 k-points): 23 s on 16 vCPUs (AMD EPYC).", "HSE06 DFPT permittivity and Born charges with their ground state (8 atoms, 32 k-points): 17 min on 16 vCPUs (AMD EPYC).", "Together these used 4.6 vCPU-hours."]}}